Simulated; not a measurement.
{"formula": "C36H36N2O3Zn", "space_group": "C2", "property": "electric field gradients and quadrupole couplings", "method": {"name": "r²SCAN+rVV10", "program": "dft", "known_error": "In our tests on 74 crystals, 83 quadrupole couplings of various elements lay typically 10% from the measured ones, and within 25% four times in five, though small ones can be far off."}, "notes": ["The gradients are for atoms at rest. Vzz is the tensor's principal value of largest size. A coupling is the size of eQVzz/h, for the isotope's tabulated quadrupole moment Q (Stone, IAEA, INDC(NDS)-0833, 2021). A site's number counts its element's sites in the structure's order.", "Our tests had no ²H, and no ¹⁴N in a molecule. Where water or a CH₃, NH₃ or NH₄ group turns, a measured coupling is an average, and can be far smaller.", "The remaining notes are on the crystal's structure and ground state.", "In a crystal of molecules, the gap in r²SCAN+rVV10 was typically 35 to 45% narrower than by G₀W₀ in our tests."], "caution": "Some of these results are doubtful; see the notes after them.", "values": {"sites": {"N": {"Vzz_1e21_V_per_m2": 4.67, "asymmetry": 0.45, "Vzz_axis": "at 34° to its shortest bond (to C)", "isotope": "14N", "quadrupole_coupling_size_MHz": 2.31, "highest_NQR_line_MHz": 1.99}, "H1": {"Vzz_1e21_V_per_m2": 2.92, "asymmetry": 0.05, "isotope": "2H", "quadrupole_coupling_size_MHz": 0.201, "highest_NQR_line_MHz": 0.154}, "H2": {"Vzz_1e21_V_per_m2": 2.65, "asymmetry": 0.06, "isotope": "2H", "quadrupole_coupling_size_MHz": 0.183, "highest_NQR_line_MHz": 0.14}, "H3": {"Vzz_1e21_V_per_m2": 2.78, "asymmetry": 0.03, "isotope": "2H", "quadrupole_coupling_size_MHz": 0.192, "highest_NQR_line_MHz": 0.145}, "H4": {"Vzz_1e21_V_per_m2": 2.81, "asymmetry": 0.03, "isotope": "2H", "quadrupole_coupling_size_MHz": 0.194, "highest_NQR_line_MHz": 0.147}, "H5": {"Vzz_1e21_V_per_m2": 2.81, "asymmetry": 0.0, "isotope": "2H", "quadrupole_coupling_size_MHz": 0.194, "highest_NQR_line_MHz": 0.146}, "H6": {"Vzz_1e21_V_per_m2": 2.81, "asymmetry": 0.03, "isotope": "2H", "quadrupole_coupling_size_MHz": 0.194, "highest_NQR_line_MHz": 0.147}, "H7": {"Vzz_1e21_V_per_m2": 2.74, "asymmetry": 0.02, "isotope": "2H", "quadrupole_coupling_size_MHz": 0.189, "highest_NQR_line_MHz": 0.143}, "H8": {"Vzz_1e21_V_per_m2": 2.87, "asymmetry": 0.04, "isotope": "2H", "quadrupole_coupling_size_MHz": 0.199, "highest_NQR_line_MHz": 0.151}, "H9": {"Vzz_1e21_V_per_m2": 2.72, "asymmetry": 0.07, "isotope": "2H", "quadrupole_coupling_size_MHz": 0.188, "highest_NQR_line_MHz": 0.144}, "H10": {"Vzz_1e21_V_per_m2": 2.71, "asymmetry": 0.07, "isotope": "2H", "quadrupole_coupling_size_MHz": 0.187, "highest_NQR_line_MHz": 0.144}, "H11": {"Vzz_1e21_V_per_m2": 2.79, "asymmetry": 0.05, "isotope": "2H", "quadrupole_coupling_size_MHz": 0.193, "highest_NQR_line_MHz": 0.147}, "H12": {"Vzz_1e21_V_per_m2": 2.84, "asymmetry": 0.07, "isotope": "2H", "quadrupole_coupling_size_MHz": 0.196, "highest_NQR_line_MHz": 0.15}, "H13": {"Vzz_1e21_V_per_m2": 2.76, "asymmetry": 0.03, "isotope": "2H", "quadrupole_coupling_size_MHz": 0.191, "highest_NQR_line_MHz": 0.145}, "H14": {"Vzz_1e21_V_per_m2": 2.66, "asymmetry": 0.04, "isotope": "2H", "quadrupole_coupling_size_MHz": 0.184, "highest_NQR_line_MHz": 0.139}, "H15": {"Vzz_1e21_V_per_m2": 2.79, "asymmetry": 0.03, "isotope": "2H", "quadrupole_coupling_size_MHz": 0.193, "highest_NQR_line_MHz": 0.146}, "H16": {"Vzz_1e21_V_per_m2": 2.93, "asymmetry": 0.09, "isotope": "2H", "quadrupole_coupling_size_MHz": 0.203, "highest_NQR_line_MHz": 0.157}, "H17": {"Vzz_1e21_V_per_m2": 2.84, "asymmetry": 0.07, "isotope": "2H", "quadrupole_coupling_size_MHz": 0.196, "highest_NQR_line_MHz": 0.15}, "H18": {"Vzz_1e21_V_per_m2": 2.8, "asymmetry": 0.04, "isotope": "2H", "quadrupole_coupling_size_MHz": 0.194, "highest_NQR_line_MHz": 0.147}, "Zn": {"Vzz_1e21_V_per_m2": -8.84, "asymmetry": 0.09, "isotope": "67Zn", "quadrupole_coupling_size_MHz": 26.1, "highest_NQR_line_MHz": 7.81}, "C1": {"Vzz_1e21_V_per_m2": 0.68, "asymmetry": 0.8}, "C2": {"Vzz_1e21_V_per_m2": 3.99, "asymmetry": 0.08}, "C3": {"Vzz_1e21_V_per_m2": 2.43, "asymmetry": 0.48}, "C4": {"Vzz_1e21_V_per_m2": 0.55, "asymmetry": 0.39}, "C5": {"Vzz_1e21_V_per_m2": 3.23, "asymmetry": 0.86}, "C6": {"Vzz_1e21_V_per_m2": 3.55, "asymmetry": 0.27}, "C7": {"Vzz_1e21_V_per_m2": 2.44, "asymmetry": 0.4}, "C8": {"Vzz_1e21_V_per_m2": 0.8, "asymmetry": 0.73}, "C9": {"Vzz_1e21_V_per_m2": 3.43, "asymmetry": 0.09}, "C10": {"Vzz_1e21_V_per_m2": 3.16, "asymmetry": 0.36}, "C11": {"Vzz_1e21_V_per_m2": 2.4, "asymmetry": 0.12}, "C12": {"Vzz_1e21_V_per_m2": 2.67, "asymmetry": 0.1}, "C13": {"Vzz_1e21_V_per_m2": 3.78, "asymmetry": 0.25}, "C14": {"Vzz_1e21_V_per_m2": 0.6, "asymmetry": 0.11}, "C15": {"Vzz_1e21_V_per_m2": 2.61, "asymmetry": 0.15}, "C16": {"Vzz_1e21_V_per_m2": 2.52, "asymmetry": 0.16}, "C17": {"Vzz_1e21_V_per_m2": 3.17, "asymmetry": 0.24}, "C18": {"Vzz_1e21_V_per_m2": 2.37, "asymmetry": 0.56}, "O1": {"Vzz_1e21_V_per_m2": -18.9, "asymmetry": 0.98, "isotope": "17O", "quadrupole_coupling_size_MHz": 11.7, "highest_NQR_line_MHz": 3.1}, "O2": {"Vzz_1e21_V_per_m2": 12.2, "asymmetry": 0.98, "isotope": "17O", "quadrupole_coupling_size_MHz": 7.58, "highest_NQR_line_MHz": 2.01}}}, "structure": {"cell": {"a": 15.737, "b": 8.503, "c": 11.373, "beta": 105.4}, "sites": [["N", "4c", 0.116, -0.0019, 0.0359], ["H", "4c", 0.0032, 0.3464, 0.6653], ["H", "4c", 0.025, 0.6507, 0.6752], ["H", "4c", 0.017, 0.9343, 0.1977], ["H", "4c", 0.0273, 0.7619, 0.1145], ["H", "4c", 0.054, 0.9135, 0.6154], ["H", "4c", 0.085, 0.7787, 0.27], ["H", "4c", 0.0964, 0.8433, 0.496], ["H", "4c", 0.0985, 0.3026, 0.529], ["H", "4c", 0.1192, 0.6115, 0.6223], ["H", "4c", 0.0989, 0.3998, 0.2352], ["H", "4c", 0.1253, 0.3686, 0.039], ["H", "4c", 0.1359, 0.5211, 0.4426], ["H", "4c", 0.1471, 0.1184, 0.2659], ["H", "4c", 0.1856, 0.8151, 0.1452], ["H", "4c", 0.2157, 0.9616, 0.3392], ["H", "4c", 0.2187, 0.3952, 0.9037], ["H", "4c", 0.2283, 0.1843, 0.4905], ["H", "4c", 0.2476, 0.0806, 0.2297], ["Zn", "2a", 0, 0.0959, 0], ["C", "4c", 0.0459, 0.8241, 0.5446], ["C", "4c", 0.0521, 0.658, 0.5959], ["C", "4c", 0.0596, 0.2688, 0.692], ["C", "4c", 0.0628, 0.8435, 0.1847], ["C", "4c", 0.0739, 0.1932, 0.8081], ["C", "4c", 0.1129, 0.2453, 0.6173], ["C", "4c", 0.1428, 0.9136, 0.1528], ["C", "4c", 0.1486, 0.0908, 0.8485], ["C", "4c", 0.1593, 0.4666, 0.2692], ["C", "4c", 0.1712, 0.0098, 0.9664], ["C", "4c", 0.188, 0.1472, 0.6541], ["C", "4c", 0.1802, 0.5345, 0.3847], ["C", "4c", 0.1891, 0.4252, 0.071], ["C", "4c", 0.1917, 0.0252, 0.2532], ["C", "4c", 0.2061, 0.0734, 0.7707], ["C", "4c", 0.2143, 0.4854, 0.192], ["C", "4c", 0.2446, 0.1256, 0.5785], ["C", "4c", 0.242, 0.4399, 0.9954], ["O", "2b", 0, 0.5602, 0.5], ["O", "4c", 0.0175, 0.2263, 0.8687]], "relaxed_in": "r²SCAN+rVV10", "starting_structure": "a measured one from the Crystallography Open Database"}, "ground_state": {"method": "r²SCAN+rVV10", "program": "dft", "energy_above_hull_meV_per_atom": 146, "magnetic_order": "none"}, "notes_on_the_results": {"notes": ["By Löwdin's projections, N's p orbital along the axis of Vzz holds 1.15 electrons, and the two across it 1.47 each on average. These counts move charge from anions to cations, so they compare only between sites with like neighbours, and to about 0.03 electron. In our tests such counts followed large changes of a gradient, but not always those of about 10%.", "Where the asymmetry is near 1, Vzz's sign and axis say little."]}, "run_times": {"this_property": ["r²SCAN+rVV10 single point with electric field gradients (78 atoms, 72 k-points): 58 s on 16 vCPUs (Intel Xeon).", "r²SCAN+rVV10 single point (78 atoms, 72 k-points): 73 s on 16 vCPUs (Intel Xeon).", "Together these used 35 vCPU-minutes."]}}